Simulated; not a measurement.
{"formula": "Sr3P6O6N8", "space_group": "P-3", "property": "quasiparticle band gap", "method": {"name": "G₀W₀ from r²SCAN, without phonons or spin–orbit coupling, but for the values that name the coupling", "program": "dft", "known_error": "In our tests on 25 oxides such as SnO₂, CaO and LaAlO₃, G₀W₀ from r²SCAN missed 12 measured band gaps by 0.4 eV on average, either way, and lay 0.3 above 13 edges of absorption."}, "notes": ["For the gap with spin–orbit coupling, each band edge is moved as the coupling moves it in r²SCAN.", "Excitons absorb light below this gap: by some tens of meV in a covalent semiconductor, by up to several tenths of an eV in an oxide, and by 1 to 4 eV where molecular ions or separate groups, such as NO₂⁻ or VO₄³⁻, hold them.", "The DFT code gives the quasiparticle levels, and our own scripts extrapolate them in plane waves and k-points and interpolate them onto a denser mesh of k-points."], "caution": "Some of these results are doubtful; see the notes after them.", "values": {"band_gap_eV": 6.9, "gap_type": "indirect, but nearly direct", "valence_top_at": "A", "conduction_bottom_at": "Γ", "least_direct_gap_eV": 6.92, "least_direct_gap_at": "Γ", "numerical_error_eV": 0.07, "quasiparticle_weight_at_valence_top": 0.81, "quasiparticle_weight_at_conduction_bottom": 0.85, "gap_between_the_same_states_in_r²SCAN_eV": 5.13, "gap_between_the_same_states_with_bare_exchange_eV": 13.3, "band_gap_with_spin_orbit_eV": 6.9, "least_direct_gap_with_spin_orbit_eV": 6.92}, "structure": {"cell": {"a": 7.312, "c": 6.031}, "sites": [["Sr", "1a", 0, 0, 0], ["Sr", "2d", "1/3", "2/3", 0.1158], ["P", "6g", 0.176, 0.3982, 0.6104], ["O", "6g", 0.0739, 0.3641, 0.8387], ["N", "2d", "1/3", "2/3", 0.58], ["N", "6g", 0.0275, 0.3302, 0.3942]], "relaxed_in": "r²SCAN", "starting_structure": "a measured one from the Crystallography Open Database"}, "ground_state": {"method": "r²SCAN", "program": "dft", "energy_above_hull_meV_per_atom": 0, "band_gap_eV": 5.13, "magnetic_order": "none"}, "notes_on_the_results": {"notes": ["Other k-points, in another valley or along a flat band, lie so near an edge in energy that whether the gap is direct is too close to tell. Taken at face value, the valence band is 0.02 eV lower at Γ than at A.", "In r²SCAN the valence-band top is at Γ, where G₀W₀'s band is too near its own top to tell which is higher.", "On 24 k-points, with the screening and the empty bands cut off at 100 eV, G₀W₀'s gap is an unconverged 6.44 eV. Extrapolating the mesh, from 9 and 24 points, changes that by 0.00 eV. Extrapolating the basis, by runs with harder PAW files and cutoffs of up to 260 eV on a coarser mesh, and by a remainder that is fitted to higher cutoffs in small cells, changes it by +0.46 eV. The numerical error is about ±0.07 eV, mostly from the basis.", "Spin–orbit coupling changes r²SCAN's gap by under 0.02 eV."]}, "run_times": {"this_property": ["G₀W₀@r²SCAN quasiparticle energies with their ground state, 4 runs (23 atoms): from 11 s (3 k-points, 702 bands, 100 eV screening cutoff) to 39 s (3 k-points, 1,412 bands, 165 eV screening cutoff) on 4 vCPUs, summing to 89 s.", "G₀W₀@r²SCAN quasiparticle energies with their ground state, 2 runs (23 atoms): 18 s (24 k-points, 702 bands, 100 eV screening cutoff) and 37 s (3 k-points, 2,726 bands, 260 eV screening cutoff) on 16 vCPUs (AMD EPYC).", "r²SCAN single point with band energies, 2 runs (23 atoms, 4×4×4 k-mesh): 8 s (bands at 6 k-points) and 11 s (bands at 1 k-point) on 4 vCPUs (AMD EPYC).", "r²SCAN+SOC single point with band energies (23 atoms, 4×4×4 k-mesh, with a search for the band edges over many further k-points): 17 s on 16 vCPUs (AMD EPYC).", "Together these used 26 vCPU-minutes."]}}